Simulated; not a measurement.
{"step": "SiH2Cl* → SiHCl* + H*", "face": "TaSi₂(10-12)", "about": "Part of a network of reactions for the thermal atomic layer deposition of TaSi2 on itself. The slab was cut from the crystal at rev-vdW-DF2's lattice (a = 4.800, c = 6.586 Å), and is 7.6 Å thick, with its lowest 52% of atoms held and Si outermost. In rev-vdW-DF2 it had the lowest surface energy of 24 endings of 6 low-index faces that aren't polar, each in its smallest cell, at chemical potentials midway between those of the film's equilibria with its two neighbouring solids. In rev-vdW-DF2's tests of this slab with Cl, CO and an adatom, a finer k-mesh than the energies' moved an energy of adsorption by up to 0.009 eV (0.6%), a wider cell (where the site was the same) by 0.01 eV (0.7%), and more held layers by 0.06 eV (3.8%), where the percentages are of those energies' mean size.", "method": "Plane-wave PAW DFT in our DFT code. rev-vdW-DF2 made the structures and vibrations, from starts that learned potentials proposed, and r²SCAN+rVV10, optB88-vdW and RPBE are single points on those structures. optB88-vdW is close kin to rev-vdW-DF2, so their agreement shows little, and RPBE has no dispersion, so it binds large fragments too weakly. A star marks what is adsorbed. Each fragment is alone in its cell on a clean face, where a film that grows is crowded and rough. Energies are electronic, with no zero-point energy unless they say so. The slab is Ta27Si60, with its lowest 45 atoms held, in a cell of 1.53 nm² by 22.5 Å, with a dipole correction. Its k-mesh is 2×2 shifted for structures and 3×3 shifted for energies, which are extrapolated from a Gaussian smearing of 0.2 eV. Each energy had a search for lower electronic states. rev-vdW-DF2's also tested for a magnet, and the other methods have spin only where it found one. Wavenumbers are with the slab held still, so by the reduced mass the stretch of a bond to one of its atoms is too low, by up to about half where that atom is much the lighter. Reactants and products are each at their lowest found, and apart, from runs that aren't among those timed here. Atoms count as bonded within 1.22 times the sum of their covalent radii plus 0.1 Å, and hollows of different stacking aren't told apart.", "search": "The learned potential PET-MAD began 18 scans and 40 guesses with the bonds half made, and refined the lowest, which it also tried at 24 other places. Another learned potential climbed from 32 copies of the lowest tops. DFT tried 3 of the lowest paths, and a lower one may exist. Moves between sites and conformers are taken to be faster than the step. One calculator jumped between all these structures, which is the likely cause of any warning on its trajectory's energy.", "known_errors": ["Against 15 barriers of small molecules on Ru, Rh, Ir and NiAl, derived from measurements (three are those of functionals that match molecular beams, one of them RPBE), the mean absolute error was 0.41 eV (46% of the mean size) in rev-vdW-DF2, 0.50 (55%) in r²SCAN+rVV10, 0.35 (39%) in optB88-vdW and 0.16 (18%) in RPBE. On average rev-vdW-DF2 put the 7 from the gas 0.56 eV (77%) too low, the 5 splittings on the surface 0.29 eV (31%) too low and the 3 recombinations 0.28 eV (22%) too high. In rev-vdW-DF2, 29 differences between them of over 0.2 eV (0.87 on average) were 58% off, and 86% had the right sign. So rev-vdW-DF2 missed our pass mark (0.2 eV and 25%, with differences under 50% off and 85% right in sign). RPBE met it. Trends between faces are barely tested. No measured case had a halogen, a precursor or a large ligand, or was on Mo or a silicide.", "A random 162 steps were searched again on PET-MAD alone, about three times as hard and from another seed. In rev-vdW-DF2 its top was over 0.1 eV lower (about 14% of a typical barrier) in 24, and that much higher in 11. Only 10 of the lower ones were converged saddles that lead to the products, and those were at most 0.5 eV lower.", "As a test of the program alone, VASP made r²SCAN+rVV10 single points on the same structures for 1099 steps of smaller fragments without spin. Its barriers differed from our DFT code's by a mean 0.004 eV (0.6% of their mean size), and by at most 0.03."], "outcome": "The top is a saddle that was converged on DFT's forces, with a negative curvature along its mode. DFT relaxations from its two sides gave the structures before and after it. Those could stop at 0.05 eV/Å, so either may be a shelf and no true minimum.", "top_above_the_reactants_eV": {"rev-vdW-DF2": 0.05, "r²SCAN+rVV10": 0.04, "optB88-vdW": 0.06, "RPBE": 0.05, "range": "0.02 eV, of values near zero (0.02 eV without RPBE)"}, "reaction_energy_eV": {"rev-vdW-DF2": -0.26, "r²SCAN+rVV10": -0.31, "optB88-vdW": -0.26, "RPBE": -0.24, "range": "0.07 eV, 26% of their mean size (0.05 eV without RPBE)", "signs": "agree"}, "rates": {"about": "By transition-state theory, at kT/h over the highest in free energy of the top and the two sides, with no tunnelling, diffusion or count of equivalent paths. Where two fragments meet, a constant is per site, and is to be multiplied by both coverages. The adsorbate's atoms vibrate harmonically on a rigid slab, with imaginary modes and those under 50 cm⁻¹ raised to that, which understates the entropy of what is loosely bound.", "°C": [200, 300, 400], "forward": {"rev-vdW-DF2_zero_point_change_to_the_top_eV": -0.07, "rev-vdW-DF2_prefactor_over_the_top_at_300_°C_per_s": "1.1e+13", "log10_rate_constant_per_s": {"rev-vdW-DF2": [13.0, 13.1, 13.1], "r²SCAN+rVV10": [13.0, 13.1, 13.1], "optB88-vdW": [13.0, 13.1, 13.1], "RPBE": [13.0, 13.1, 13.1], "range": [0.0, 0.0, 0.0], "range_without_RPBE": [0.0, 0.0, 0.0]}}, "backward": {"rev-vdW-DF2_zero_point_change_to_the_top_eV": -0.04, "rev-vdW-DF2_prefactor_over_the_top_at_300_°C_per_s": "6.7e+12", "log10_rate_constant_per_s": {"rev-vdW-DF2": [9.7, 10.3, 10.8], "r²SCAN+rVV10": [9.2, 9.9, 10.4], "optB88-vdW": [9.7, 10.3, 10.7], "RPBE": [10.0, 10.5, 10.9], "range": [0.8, 0.6, 0.5], "range_without_RPBE": [0.5, 0.4, 0.4]}}}, "in_rev-vdW-DF2": {"apart": {"SiH2Cl*": "Si to 2 Si and 2 Ta; H to 1 Ta (×2)", "H*": "H to 1 Si and 1 Ta", "SiHCl*": "Si to 2 Si and 2 Ta; H to 1 Ta"}, "along_the_path": {"before": {"eV_against_the_top_on_the_structures_mesh": -0.05, "parting_Si1–H3_Å": 1.77, "bonded": "Si to 2 Si and 2 Ta; H to 1 Ta (×2)"}, "top": {"eV_against_the_top_on_the_structures_mesh": 0.0, "parting_Si1–H3_Å": 2.04, "bonded": "Si to 2 Si and 2 Ta; H to 1 Ta (×2)"}, "after": {"eV_against_the_top_on_the_structures_mesh": -0.24, "parting_Si1–H3_Å": 2.54, "bonded": "Si to 2 Si and 2 Ta; H to 1 Si and 1 Ta (×2)"}}, "at_the_top": {"bonds_to_the_slab_Å": {"Si1–Si(s)": [2.41, 2.52], "Si1–Ta(s)": [2.61, 2.68], "H2–Ta(s)": [1.88], "H3–Ta(s)": [1.87]}, "own_bonds_Å": {"Si1–H2": 1.81, "Si1–Cl4": 2.08}, "bader_charge_e": -0.75, "bader_charges_e": {"Si1": 0.86, "H2": -0.47, "H3": -0.41, "Cl4": -0.73}, "work_function_eV": {"clean": 4.94, "with_it": 5.03}, "d_band_centre_of_the_bonded_atoms_when_clean_eV": 0.59, "largest_move_of_a_slab_atom_Å": 0.14, "wavenumbers_cm-1": "391i 78 83 181 245 266 424 525 801 834 1463 1511", "structure_Å": "Si1 0.00 0.00 0.45; H2 0.58 -1.71 0.61; H3 -1.69 -1.14 0.29; Cl4 -0.38 0.09 2.49; Ta(s) -1.81 -0.50 -1.47; Ta(s) 1.18 -1.66 -1.18; Si(s) -0.95 2.06 -0.64; Si(s) 2.07 0.93 -0.36"}}, "notes": ["Past the top further bonds part, to give SiCl* + 2 H*, so the path doesn't end at the equation's products, and any backward rate follows only from detailed balance."], "run_times": ["a search for a fragment's poses with the learned potential PET-MAD (91 atoms): 134 s on 16 vCPUs (AMD EPYC).", "a search for a step's saddles with the learned potential PET-MAD (91 atoms): 300 s on 16 vCPUs (AMD EPYC).", "rev-vdW-DF2 search for a saddle and its ends in our DFT code, with the learned potential PET-MAD choosing the steps (91 atoms): 611 s on 16 vCPUs (AMD EPYC).", "rev-vdW-DF2 relaxation of a slab in our DFT code (87 atoms): 36 s on 16 vCPUs (AMD EPYC).", "rev-vdW-DF2 single point on a slab in our DFT code, with a search for lower electronic states, 3 runs (87 to 91 atoms): 24 to 279 s each on 16 vCPUs (AMD EPYC).", "r²SCAN+rVV10 single point on a slab in our DFT code, with a search for lower electronic states, 2 runs (87 to 91 atoms): 109 to 121 s each on 16 vCPUs (AMD EPYC).", "optB88-vdW single point on a slab in our DFT code, with a search for lower electronic states, 2 runs (87 to 91 atoms): 45 to 56 s each on 16 vCPUs (AMD EPYC).", "RPBE single point on a slab in our DFT code, with a search for lower electronic states, 2 runs (87 to 91 atoms): 39 to 42 s each on 16 vCPUs (AMD EPYC).", "searches for saddles and their ends with a learned potential, and not DFT (91 atoms): 15 s on one shared H100.", "rev-vdW-DF2 force constants of an adsorbate by finite differences in our DFT code (91 atoms): 331 s on 16 vCPUs (AMD EPYC)."]}